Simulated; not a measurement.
{"formula": "Li3Mn2TiSe6", "space_group": "C2/m", "property": "Bader charges", "method": {"name": "r²SCAN, with Bader's analysis of the density", "program": "our DFT code", "known_error": "In our tests on over 100 crystals, our DFT code's and VASP's mean charges of an element differed by 0.01 e in the median, and by about 0.3 e at most, in perchlorates, where our DFT code's match a calculation with all the electrons."}, "notes": ["A Bader charge is not an oxidation state: in a salt it's usually smaller, and in an alloy it also counts how the atoms share the space.", "Our own script averages the atoms' charges, and gives any maximum of the density on a bond between two like atoms of a non-metal or metalloid to those atoms.", "Electrons between the atoms, as in an electride, count as an atom's unless the density has a maximum there.", "The remaining notes are on the crystal's structure and ground state.", "Without a U, r²SCAN can turn an insulating sulfide or selenide with moments into a metal, as r²SCAN did GaV₄S₈ in our tests, though most such metals had no gap in HSE06 either.", "r²SCAN can give a metal moments that are too large, or that the real one lacks, and can choose the wrong order."], "structure": {"cell": {"a": 6.489, "b": 11.267, "c": 6.679, "beta": 108.85}, "sites": [["Li", "2a", 0, 0, 0], ["Li", "4g", 0, 0.3316, 0], ["Mn", "4h", 0, 0.1666, 0.5], ["Ti", "2d", 0, 0.5, 0.5], ["Se", "4i", 0.2524, 0, 0.7331], ["Se", "8j", 0.241, 0.3372, 0.7339]], "relaxed_in": "r²SCAN", "starting_structure": "a calculated one from the Alexandria database"}, "values": {"mean_charges_e": {"Li": 0.9, "Mn": 1.21, "Ti": 1.78, "Se": -1.15}, "mean_basin_volumes_Å3": {"Li": 3.8, "Mn": 11.6, "Ti": 9.8, "Se": 31.1}}, "ground_state": {"method": "r²SCAN", "program": "our DFT code", "energy_above_hull_meV_per_atom": 13, "magnetic_order": "ferromagnetic"}, "run_times": {"this_property": ["Our DFT code, r²SCAN single point with Bader charges (12 atoms, 448 k-points, spin-polarised): 86 s on 16 vCPUs (Intel Xeon)."]}}